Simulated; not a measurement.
{"formula": "Ca3SbBO3", "space_group": "P6_3/mmc", "property": "point defect", "of": {"defect": "Be on B's site"}, "method": {"name": "HSE06 supercell at one k-point, with the atoms held where r²SCAN left them after a search in PBEsol, and corrected for its size", "program": "VASP 6.6.1, with our DFT code for the band gap and the permittivities, and pydefect 0.10.1 for the correction", "known_error": "Only two deep acceptors' levels were checked, which were 0.06 and 0.13 eV deeper than measured; it binds localised holes less deeply than our study in r²SCAN, by up to 2 eV in the widest gaps."}, "notes": ["Charges from +1 to −1 were calculated, in a supercell of 64 atoms whose images lie 10.3 Å apart. There, at one mean-value k-point, away from Γ, VASP relaxed seven defect structures with PBEsol, and then, with r²SCAN, the best at each charge that the defect held. A relaxation stops, often at its first step in the second functional, once it is predicted to gain under 4 meV more in the first or 8 meV in the second, and that gain is counted. One that runs out of steps may have up to 50 meV left. The size correction (after Kumagai and Oba) uses a static permittivity of 10.0 to 13.8 by axis.", "Only the nearest neighbours are listed, so longer bonds may be left out.", "The remaining notes are on the crystal's structure and ground state.", "The gap in r²SCAN is typically 20 to 30% too narrow, by our tests.", "With spin–orbit coupling a gap in r²SCAN is usually too narrow, so it needn't be nearer the real one than the gap without."], "caution": "Some of these results are doubtful; see the notes after them.", "structure": {"cell": {"a": 5.132, "c": 12.781}, "sites": [["Ca", "2b", 0, 0, 0.25], ["Ca", "4f", "1/3", "2/3", 0.6135], ["Sb", "2a", 0, 0, 0], ["B", "2c", "1/3", "2/3", 0.25], ["O", "6h", 0.4879, 0.9758, 0.25]], "relaxed_in": "r²SCAN", "starting_structure": "a calculated one, made by putting other elements into a structure from the Materials Project or the Crystallography Open Database and relaxing it with the learned potential PET-OMat"}, "values": {"host_band_gap_eV": 2.89, "stable_charges": [0, -1], "further_charges_may_be_stable": true, "transition_levels": [{"charges": "0/-1", "above_valence_band_eV": null, "below_conduction_band_eV": null}]}, "ground_state": {"method": "r²SCAN", "program": "our DFT code", "energy_above_hull_meV_per_atom": 0, "magnetic_order": "none"}, "notes_on_the_results": {"notes": ["VASP then ran HSE06 on two of the defect's structures and on the perfect cell, with the atoms held. Those are the states that were stable in r²SCAN or might become so, and the hybrid hasn't tested any other charge. The valence-band top is the perfect cell's highest level, moved by r²SCAN's step from its k-point to the true top, and the gap of 2.9 eV is HSE06's by our DFT code. These values leave out spin–orbit coupling, which narrows the ground state's gap by 0.16 eV.", "As the Fermi level rises through the gap, the defect's charge goes from 0 to −1. (0/−1) isn't settled: at a charge of 0, the study in r²SCAN, with self-interaction taken out, traps its hole, and the hybrid binds it less than that study does, and by under 0.6 eV if at all, on a structure from that study. It isn't known whether the defect can turn positive.", "Counting from the valence-band top, the study from r²SCAN's energies, in the same gap, has (0/−1) at 0.48 eV. That study's energy at a charge of 0 isn't plain r²SCAN's, whose self-interaction tends to spread a carrier. The trapped hole's energy is taken from its orbital, as calculated in the same structure without that carrier.", "At a charge of −1, it has 3 O at 1.50 Å, where B had 3 O at 1.37 Å.", "With self-interaction taken out, the study in r²SCAN traps a hole 0.48 eV from the valence-band top, at a charge of 0. Methods can differ by half an eV or more on such a carrier, even on one structure.", "These further numbers aren't settled. A state at a charge of 0 isn't counted, since a carrier is bound less than in r²SCAN with its self-interaction taken out. If it is counted, then by HSE06's own states, at 0 and −1, (0/−1) lies 0.20 eV above the valence-band top. The energy of so spread a hole depends on the cell. At its one k-point, the perfect crystal's highest filled level lies 0.13 eV below the valence-band top, and the hole gains up to 0.11 eV by exchange with itself.", "No starting structure put a second hole into the first one's distortion, so a state with two may lie lower than any here, which would deepen its level or add one.", "HSE06 often makes so wide a gap too narrow, by a few tenths of an eV or, in the widest, by over 2 eV, so levels may lie further from one edge or both than is given, and one just inside the true gap may be missed."]}, "run_times": {"this_property": ["Our DFT code, r²SCAN single point (16 atoms, 50 k-points): 10 s on 4 vCPUs (Intel Xeon).", "Our DFT code, HSE06 single point with band energies (16 atoms, 50 k-points, bands at 1 k-point): 49 s on 16 vCPUs (Intel Xeon).", "Our DFT code, r²SCAN single point with band energies (16 atoms, 108 k-points, bands at 4 k-points): 16 s on 4 vCPUs (Intel Xeon).", "Our DFT code, r²SCAN DFPT Γ-point phonons, permittivity and Born charges with their ground state (16 atoms, 81 k-points, further k-points of its own for the field's response): 46 s on 16 vCPUs (AMD EPYC).", "pydefect, finite-size charge corrections, 13 runs: 2 to 4 s each on 4 vCPUs (Intel Xeon), summing to 34 s.", "Its runs, timed or not, include those on the perfect crystal, and the semilocal search for the defect's structures."]}}